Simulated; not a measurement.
{"formula": "BiPdSbO6", "space_group": "P-31c", "property": "Seebeck coefficient against doping and temperature", "of": {"carriers": "holes"}, "method": {"name": "Boltzmann equation at a constant relaxation time, on HSE06's bands with spin–orbit coupling, as our own script fitted them to its levels and r²SCAN's", "program": "The DFT code and BoltzTraP2 26.3.1", "known_error": "In our only tests with gaps over 1 eV in r²SCAN, on three oxides and TiCoSb, whose gaps reach 2.2 eV, it fell short of all 14 measured coefficients, typically by a third. Our checks add no k-points between the lines that a note describes, so a value can occasionally be off by several times what they show, above all where many bands cross near an edge, as in a supercell."}, "notes": ["Each mass is that of one parabolic band with as many holes and the same conductivity or Seebeck coefficient.", "The values without an axis are for grains of all orientations side by side.", "While one sign of carrier conducts, the coefficient depends on how the relaxation time changes with energy, and not on its length. The second set of values has scattering in proportion to the density of states, which in doped crystals missed measurements by more, nearly always falling short, and sometimes had the wrong sign.", "Doping only moves the Fermi level in the static crystal's bands, which is crude at 10²¹ per cm³. Phonon drag and polarons are left out, and whether the crystal can be so doped or so heated isn't calculated.", "The remaining notes are on the crystal's structure and ground state.", "In our tests on compounds of Rh, Ir, Pd, Pt or Au with oxygen or a halogen, the gap in r²SCAN was typically 30 to 50% narrower than HSE06's, which may itself be too wide."], "structure": {"cell": {"a": 5.239, "c": 9.979}, "sites": [["Bi", "2b", 0, 0, 0], ["Pd", "2c", "1/3", "2/3", 0.25], ["Sb", "2d", "2/3", "1/3", 0.25], ["O", "12i", 0.0008, 0.3648, 0.6404]], "relaxed_in": "r²SCAN", "starting_structure": "a calculated one from the Alexandria database"}, "values": {"net_doping_per_cm3": [1e+18, 1e+19, 1e+20, 1e+21], "seebeck_coefficient_microvolt_per_K": {"300 K": [384, 199, 105, 82], "600 K": [566, 375, 226, 122], "900 K": [684, 487, 304, 149]}, "seebeck_coefficient_with_scattering_by_density_of_states_microvolt_per_K": {"300 K": [329, 145, 8, -6], "600 K": [444, 250, 79, -16], "900 K": [534, 337, 150, 11]}, "seebeck_coefficient_by_axis_microvolt_per_K": {"a": {"300 K": [381, 195, 90, 72], "600 K": [546, 354, 204, 114], "900 K": [664, 468, 286, 143]}, "c": {"300 K": [390, 208, 132, 92], "600 K": [601, 410, 258, 130], "900 K": [709, 512, 325, 154]}}, "conductivity_over_relaxation_time_1e18_per_ohm_m_s": {"300 K": [0.064, 0.62, 4.7, 24], "600 K": [0.042, 0.41, 3.4, 22], "900 K": [0.028, 0.28, 2.6, 20]}, "conductivity_over_relaxation_time_by_axis_1e18_per_ohm_m_s": {"a": {"300 K": [0.066, 0.64, 4.5, 18], "600 K": [0.04, 0.38, 3.0, 17], "900 K": [0.024, 0.24, 2.2, 15]}, "c": {"300 K": [0.06, 0.59, 5.1, 36], "600 K": [0.047, 0.46, 4.2, 33], "900 K": [0.036, 0.36, 3.4, 29]}}, "fermi_level_below_the_valence_band_top_eV": {"300 K": [-0.05, 0.02, 0.14, 0.26], "600 K": [-0.18, -0.06, 0.07, 0.24], "900 K": [-0.37, -0.19, -0.01, 0.21]}, "conductivity_mass_in_electron_masses": {"300 K": [0.44, 0.45, 0.6, 1.2], "600 K": [0.67, 0.69, 0.83, 1.3], "900 K": [1.0, 1.0, 1.1, 1.4]}, "seebeck_mass_in_electron_masses": {"300 K": [0.43, 0.44, 0.82, 2.9], "600 K": [0.88, 0.92, 1.3, 2.3], "900 K": [1.5, 1.5, 1.6, 2.0]}, "highest_power_factor_over_relaxation_time_1e10_W_per_m_K2_s": {"300 K": 16, "600 K": 34, "900 K": 44}, "doping_at_that_power_factor_per_cm3": {"300 K": 8e+20, "600 K": 8e+20, "900 K": 8e+20}, "seebeck_coefficient_at_that_power_factor_microvolt_per_K": {"300 K": 93, "600 K": 133, "900 K": 162}, "with_a_coefficient_of_at_least_100_microvolt_per_K": {"highest_power_factor_over_relaxation_time_1e10_W_per_m_K2_s": {"300 K": 16}, "doping_at_that_power_factor_per_cm3": {"300 K": 6e+20}, "seebeck_coefficient_at_that_power_factor_microvolt_per_K": {"300 K": 101}}, "gap_of_these_bands_eV": 2.1}, "ground_state": {"method": "r²SCAN", "program": "dft", "energy_above_hull_meV_per_atom": 0, "magnetic_order": "none"}, "notes_on_the_results": {"notes": ["The bands are r²SCAN's, corrected by a fit to HSE06's own levels at 50 k-points. Near the edges the fit misses a point that is left out of it by about 13 meV, on average.", "The bands have a gap of 2.10 eV, against a gap of 1.42 eV in r²SCAN with spin–orbit coupling.", "Within 0.3 eV of their top, the valence bands have maxima at Γ (one valley) and at M (3 valleys, 0.20 eV lower). Valleys with a barrier of under 15 meV between them count as one. Where two bands cross, the interpolation can make the crossing look like a valley.", "The sums count the calculated bands' states within 1.2 eV of the band edges, with BoltzTraP2's limit on the Fermi function's argument (fd._FD_XMAX) set to 60. For the second set, our script finds the mean squared velocity at each energy in bins of 0.005 meV, on up to eight randomly shifted k-meshes.", "BoltzTraP2 interpolated the bands from 321 k-points that symmetry leaves distinct, and misses further points near the edges by about 1 meV. The crystal's lattice planes lie up to 10.0 Å apart, so each k-point near a band edge was put on a line of 16 across the zone, at right angles to those planes. As a check, the sums were repeated with lines of half as many, and with a Fourier series that is smoother from one line to the next, each time with other random shifts. That changes the given tables of Seebeck coefficients and conductivities by 3% or less, with a coefficient's size taken as at least 86 μV/K and at most 500.", "The highest power factor is sought among the dopings of 10¹⁷ to 10²¹ per cm³ that give the coefficient the carriers' own sign, and leave the Fermi level within 0.5 eV of the gap. At 300 K its coefficient is under 100 μV/K in size, so the carriers' own conduction of heat would leave a poor thermoelectric."]}, "run_times": {"this_property": ["r²SCAN+SOC single point with band energies, 7 runs (18 atoms, 48 k-points): from 6 s (bands at 8 k-points) to 73 s (bands at 65 k-points) on 16 vCPUs, summing to 2.9 min.", "Gaussian-process model of a hybrid's correction to the bands, 4 runs: 1 to 2 s each on 4 vCPUs (Intel Xeon), summing to 6 s.", "HSE06+SOC single point with band energies, 7 runs (18 atoms, 32 k-points, bands at 6 k-points, light settings): 2.7 to 4.4 min each on 32 vCPUs (Intel Xeon), summing to 25 min.", "r²SCAN+SOC single point with band energies, 3 runs (18 atoms, 48 k-points, bands at 63 k-points): 56 to 58 s each on 16 vCPUs (Intel Xeon), summing to 2.9 min.", "BoltzTraP2, band interpolation and Boltzmann transport, 3 runs (18 atoms, 8 bands): from 17 s to 19 s (both of those: 321 irreducible k-points) on 4 vCPUs (AMD EPYC), summing to 54 s.", "BoltzTraP2, band interpolation and search for valleys (18 atoms, 8 bands, 138 irreducible k-points): 3 s on 4 vCPUs (AMD EPYC).", "Together these used 15 vCPU-hours."]}}